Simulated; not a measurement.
{"formula": "Mg(ClO3)2·2H2O", "space_group": "P2_1/c", "property": "Seebeck coefficient against doping and temperature", "of": {"carriers": "holes"}, "method": {"name": "Boltzmann equation at a constant relaxation time, on HSE06's bands with spin–orbit coupling, as our own script fitted them to its levels and r²SCAN's", "program": "The DFT code and BoltzTraP2 26.3.1", "known_error": "In our only tests with gaps over 1 eV in r²SCAN, on three oxides and TiCoSb, whose gaps reach 2.2 eV, it fell short of all 14 measured coefficients, typically by a third. Our checks add no k-points between the lines that a note describes, so a value can occasionally be off by several times what they show, above all where many bands cross near an edge, as in a supercell."}, "notes": ["Each mass is that of one parabolic band with as many holes and the same conductivity or Seebeck coefficient.", "The values without an axis are for grains of all orientations side by side. In so low a symmetry the axes are the conductivity's principal ones, which are found anew at each doping and temperature.", "While one sign of carrier conducts, the coefficient depends on how the relaxation time changes with energy, and not on its length. The second set of values has scattering in proportion to the density of states, which in doped crystals missed measurements by more, nearly always falling short, and sometimes had the wrong sign.", "Doping only moves the Fermi level in the static crystal's bands, which is crude at 10²¹ per cm³. Phonon drag and polarons are left out, and whether the crystal can be so doped or so heated isn't calculated.", "The remaining notes are on the crystal's structure and ground state.", "The gap in r²SCAN+rVV10 is typically 20 to 30% too narrow, by our tests."], "caution": "Some of these results are doubtful; see the notes after them.", "structure": {"cell": {"a": 6.223, "b": 5.328, "c": 9.78, "beta": 97.26}, "sites": [["Mg", "2a", 0, 0, 0], ["H", "4e", 0.2686, 0.1455, 0.4174], ["H", "4e", 0.3868, 0.2381, 0.0507], ["Cl", "4e", 0.2444, 0.6683, 0.2579], ["O", "4e", 0.0351, 0.6971, 0.3188], ["O", "4e", 0.1978, 0.7602, 0.6099], ["O", "4e", 0.269, 0.2078, 0.9767], ["O", "4e", 0.3939, 0.6384, 0.827]], "relaxed_in": "r²SCAN+rVV10", "starting_structure": "a calculated one from the Materials Project"}, "values": {"net_doping_per_cm3": [1e+18, 1e+19, 1e+20, 1e+21], "seebeck_coefficient_microvolt_per_K": {"300 K": [674, 477, 288, 146], "600 K": [798, 600, 403, 215], "900 K": [836, 638, 439, 243]}, "seebeck_coefficient_with_scattering_by_density_of_states_microvolt_per_K": {"300 K": [577, 380, 189, 49], "600 K": [699, 501, 305, 128], "900 K": [765, 567, 370, 180]}, "seebeck_coefficient_by_axis_microvolt_per_K": {"best conducting": {"300 K": [680, 483, 294, 152], "600 K": [804, 605, 408, 220], "900 K": [840, 641, 443, 246]}, "second": {"300 K": [680, 482, 295, 160], "600 K": [810, 612, 415, 227], "900 K": [845, 646, 448, 251]}, "third": {"300 K": [658, 461, 270, 116], "600 K": [763, 564, 367, 179], "900 K": [807, 609, 410, 215]}}, "conductivity_over_relaxation_time_1e18_per_ohm_m_s": {"300 K": [0.0076, 0.075, 0.73, 6.3], "600 K": [0.0054, 0.054, 0.54, 4.9], "900 K": [0.0041, 0.041, 0.4, 3.8]}, "conductivity_over_relaxation_time_by_axis_1e18_per_ohm_m_s": {"best conducting": {"300 K": [0.01, 0.1, 0.99, 8.7], "600 K": [0.0076, 0.076, 0.75, 7.1], "900 K": [0.0058, 0.058, 0.58, 5.5]}, "second": {"300 K": [0.007, 0.07, 0.68, 6.0], "600 K": [0.0054, 0.054, 0.54, 5.1], "900 K": [0.0043, 0.043, 0.43, 4.1]}, "third": {"300 K": [0.0056, 0.056, 0.54, 4.1], "600 K": [0.0032, 0.032, 0.31, 2.7], "900 K": [0.0021, 0.021, 0.2, 1.8]}}, "fermi_level_below_the_valence_band_top_eV": {"300 K": [-0.13, -0.07, -0.01, 0.07], "600 K": [-0.34, -0.22, -0.1, 0.03], "900 K": [-0.58, -0.4, -0.22, -0.04]}, "conductivity_mass_in_electron_masses": {"300 K": [3.7, 3.7, 3.8, 4.5], "600 K": [5.2, 5.2, 5.3, 5.7], "900 K": [6.9, 6.9, 7.0, 7.4]}, "seebeck_mass_in_electron_masses": {"300 K": [4.1, 4.1, 4.3, 5.9], "600 K": [5.3, 5.3, 5.3, 5.5], "900 K": [4.7, 4.7, 4.7, 4.6]}, "highest_power_factor_over_relaxation_time_1e10_W_per_m_K2_s": {"300 K": 13, "600 K": 23, "900 K": 22}, "doping_at_that_power_factor_per_cm3": {"300 K": 1e+21, "600 K": 1e+21, "900 K": 1e+21}, "seebeck_coefficient_at_that_power_factor_microvolt_per_K": {"300 K": 146, "600 K": 215, "900 K": 243}, "gap_of_these_bands_eV": 7.26}, "ground_state": {"method": "r²SCAN+rVV10", "program": "dft", "energy_above_hull_meV_per_atom": 56, "magnetic_order": "none"}, "notes_on_the_results": {"notes": ["The bands are r²SCAN's, corrected by a fit to HSE06's own levels at 36 k-points. Near the edges the fit misses a point that is left out of it by about 2 meV, on average.", "The bands have a gap of 7.26 eV, against a gap of 5.96 eV in r²SCAN with spin–orbit coupling.", "Within 0.3 eV of their top, the valence bands have maxima at the zone-boundary point k = (0.5, 0, 0) (one valley), at the zone-boundary point k = (0.5, 0, −0.5) (one valley, 0.09 eV lower), at the zone-boundary point k = (0.5, 0, 0) (one valley, 0.11 eV lower), at a point near k = (0.47, 0, −0.33) (2 valleys, 0.14 eV lower) and further off at other points. Here k is in the reciprocal axes of the conventional cell. Valleys with a barrier of under 15 meV between them count as one. Where two bands cross, the interpolation can make the crossing look like a valley.", "The sums count the calculated bands' states within 1.2 eV of the band edges, with BoltzTraP2's limit on the Fermi function's argument (fd._FD_XMAX) set to 60. For the second set, our script finds the mean squared velocity at each energy in bins of 0.005 meV, on up to eight randomly shifted k-meshes.", "BoltzTraP2 interpolated the bands from 497 k-points that symmetry leaves distinct, and misses further points near the edges by about 2 meV. The crystal's lattice planes lie up to 9.7 Å apart, so each k-point near a band edge was put on a line of 12 across the zone, at right angles to those planes. As a check, the sums were repeated with lines of half as many, and with a Fourier series that is smoother from one line to the next, each time with other random shifts. That changes the given tables of Seebeck coefficients and conductivities by 3% or less, with a coefficient's size taken as at least 86 μV/K and at most 500.", "The highest power factor is sought among the dopings of 10¹⁷ to 10²¹ per cm³ that give the coefficient the carriers' own sign, and leave the Fermi level within 0.5 eV of the gap. At 300, 600 and 900 K it is still rising at one of those limits."]}, "run_times": {"this_property": ["r²SCAN single point (30 atoms, 36 k-points): 16 s on 4 vCPUs (AMD EPYC).", "r²SCAN single point (30 atoms, 120 k-points): 11 s on 16 vCPUs (AMD EPYC).", "r²SCAN single point with band energies, 4 runs (30 atoms, 36 k-points): from 8 s (bands at 30 k-points) to 15 s (bands at 53 k-points) on 16 vCPUs (AMD EPYC), summing to 43 s.", "r²SCAN+SOC single point with band energies, 6 runs (30 atoms, 36 k-points): from 9 s (bands at 6 k-points) to 2.2 min (bands at 82 k-points) on 16 vCPUs, summing to 4.3 min.", "Gaussian-process model of a hybrid's correction to the bands, 3 runs: 1 to 2 s each on 4 vCPUs (AMD EPYC), summing to 5 s.", "HSE06+SOC single point with band energies, 2 runs (30 atoms, 12 k-points, light settings): 83 s (bands at 12 k-points) and 10 min (bands at 18 k-points) on 16 vCPUs.", "r²SCAN+SOC single point with band energies, 4 runs (30 atoms, 36 k-points): from 48 s (bands at 77 k-points) to 2.6 min (bands at 78 k-points) on 16 vCPUs (Intel Xeon), summing to 6.5 min.", "BoltzTraP2, band interpolation and Boltzmann transport, 3 runs (30 atoms, 18 bands): from 32 s (263 irreducible k-points) to 39 s (497 irreducible k-points) on 4 vCPUs (AMD EPYC), summing to 1.7 min.", "BoltzTraP2, band interpolation and search for valleys (30 atoms, 18 bands, 194 irreducible k-points): 4 s on 4 vCPUs (AMD EPYC).", "Together these used 6.4 vCPU-hours."]}}